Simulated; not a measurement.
{"formula": "Ca2Sn", "space_group": "Fm-3m", "property": "relaxed structure and formation energy", "method": {"name": "r²SCAN", "program": "dft", "known_error": "On alloys and other crystals with few anions or none in our tests, it missed measured formation enthalpies by 0.05 eV per atom and volumes by 1.5% on average. Its competing phases and elements may have used any of our builds. Put on one zero, their energies agreed within 0.13 meV per atom in nine of ten, but about one magnetic run in fifty ended in another state."}, "notes": ["A learned potential took the relaxation's first steps, and DFT finished it. No distortion of lower symmetry was looked for, except any that an order of spins or orbitals brings, so the crystal may be unstable against one.", "The values with spin–orbit coupling rest on a further run, with no atom moved. All the others leave it out.", "The hull is built from a list of measured and predicted phases of these elements, in the same method. Most of those were relaxed by a learned potential and then loosely by DFT, which in a few left the potential's cell as it was.", "The formation energy is relative to fcc Ca and grey Sn.", "The relaxed crystal is itself among the listed phases, one from the Materials Project.", "With spin–orbit coupling a gap in r²SCAN is usually too narrow, so it needn't be nearer the real one than the gap without."], "values": {"formation_energy_eV_per_atom": -0.755, "energy_above_hull_meV_per_atom": 12, "cohesive_energy_eV_per_atom": 3.23, "band_gap_eV": 0.89, "gap_is_direct": false, "least_direct_gap_eV": 0.98, "density_g_per_cm3": 3.08, "volume_Å3_per_atom": 35.78, "magnetic_order": "none", "formation_energy_with_spin_orbit_eV_per_atom": -0.756, "band_gap_with_spin_orbit_eV": 0.79, "least_direct_gap_with_spin_orbit_eV": 0.88, "dimensions_of_bonding": 3, "is_polar": false, "nearest_neighbours_Å": {"Ca–Sn": 3.27}, "neighbours": {"Ca": "4 Sn at 3.27 Å and 6 Ca at 3.77 Å", "Sn": "8 Ca at 3.27 Å [cube]"}, "lowest_mixture_of_other_formulas": [{"formula": "Ca9Sn5", "space_group": "R-3", "share_of_atoms": 0.667, "formation_energy_eV_per_atom": -0.75, "structure_is_by_analogy": true}, {"formula": "Ca5Sn2", "space_group": "Cccm", "share_of_atoms": 0.333, "formation_energy_eV_per_atom": -0.606, "structure_is_from": "Alexandria"}], "energy_above_that_mixture_meV_per_atom": -52}, "measured": ["Measured on Ca2Sn (Pnma): band gap 0.9 eV (298 K, from conductivity slope or optical absorption edge, not stated which).", "Measured on Ca2Sn (PbCl2 type, Pnma): band gap 0.9 eV.", "Measured on Ca2Sn (Pnma): band gap 0.9 eV (298 K).", "Measured on Ca2Sn (Pnma): density 3.47 g/cm³ (single crystal, 273 K)."], "structure": {"cell": {"a": 7.544}, "sites": [["Ca", "8c", 0.25, 0.25, 0.25], ["Sn", "4a", 0, 0, 0]], "relaxed_in": "r²SCAN", "before_relaxation": {"source": "a calculated one from the Alexandria database", "space_group": "Fm-3m", "cell": {"a": 7.558}, "sites": [["Ca", "8c", 0.25, 0.25, 0.25], ["Sn", "4a", 0, 0, 0]]}}, "notes_on_the_results": {"notes": ["The crystal lies 12 meV per atom above another structure of this formula, one from the Materials Project in space group Pnma. That structure has a formation energy of −0.766 eV per atom and 31.9 Å³ per atom, and is listed with 12 atoms in its primitive cell. On its own mesh of k-points, that structure's gap is 0.3 eV in r²SCAN (a full calculation, which looks between those k-points, may find it up to 1 eV narrower, or closed). The Materials Project or the COD lists a sample in that space group.", "No moments survive from a start with parallel spins.", "The band gap is indirect, from L to X. The least direct gap lies at X.", "At its size, the gap in r²SCAN is typically 20 to 40% too narrow, by our tests, and can be under half the real one."]}, "run_times": {"relaxation_and_ground_state": ["The learned potential PET-MAD, first guess at the structure, which DFT may not use (3 atoms): 7 s on 4 vCPUs (Intel Xeon).", "r²SCAN single point, 2 runs (3 atoms, 5×5×5 k-mesh): 3 s and 5 s (spin-polarised) on 4 vCPUs (AMD EPYC).", "r²SCAN relaxation, 2 runs (3 atoms): 5 s (5×5×5 k-mesh, 4 steps) and 6 s (7×7×7 k-mesh, 3 steps) on 4 vCPUs (AMD EPYC).", "r²SCAN single point with band energies, 2 runs (3 atoms, 6×6×6 k-mesh): 4 s (bands at 8 k-points) and 6 s (bands at 47 k-points) on 4 vCPUs (AMD EPYC).", "r²SCAN+SOC single point with band energies, 2 runs (3 atoms, 5×5×5 k-mesh): 6 s (bands at 8 k-points) and 6 s (with a search for the band edges over many further k-points) on 4 vCPUs (AMD EPYC).", "Together these used 3.2 vCPU-minutes."]}}